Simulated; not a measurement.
{"material": "amorphous SiO₂/largely crystalline HfO₂ with an oxide layer of Ag, at 10.9×10¹⁴ cations/cm²", "family": "thinner and thicker dipole layers between amorphous silica and largely crystalline hafnia", "design": {"dopant": "Ag", "codopant": null, "share": 50, "cations": 12}, "added_cations_1e14_per_cm2": {"Ag": 10.88}, "method": "Learned potentials made this structure. NEP89 quenched the two films, and PET-MAD relaxed them, and then, with every mass set to 25 u, melted the middle of the stack at 5000 K, held it at 3200 K for 4.5 ps, cooled it to 1400 K in 9 ps and then to 100 K, and relaxed it. r²SCAN at 500 eV (PAW, Γ point, dipole correction) then relaxed it for up to 12 steps, towards 0.12 eV/Å. Atoms tagged 0 stayed where the potentials put them, and those tagged 2 moved as one body. The undoped stacks' and crystalline oxides' values were calculated beforehand in the DFT code, with the same PAW files. A threshold shift is the vacuum step of a blank, which is the same stack with a layer of HfO₂, less this stack's. The blank's layer has as many cations as this one. What HSE06 adds to the blank is taken from a blank with eight. No cell was tested for whether bonds still join the silica to the hafnia.", "check_against_measurements": "At this dose the method failed its check. With La, Al and Y, mean shifts from the blank were 0.37 V off, where predicting no shift gives 0.29, though the three came out in the measured order. From the stack with no layer, which wasn't the check's zero, they were 0.20 V off. The measured values were interpolated or scaled from other doses, and the other elements and quantities are unchecked at this one. No measured shift was compared for Ag.", "limits": "There is no silicon channel, gate metal or fixed charge, and the layer was put at the interface by hand. The potentials have no explicit long-range electrostatics. PET-MAD's energies favour large dipoles more than r²SCAN's do, so it probably exaggerates differences between layers. The slab's free faces can set its gap. The melt's height is fixed by an assumed volume for each oxide, which the added thickness mostly repeats.", "note": "This is one small glass. Its step scatters from glass to glass by 0.6 to 1.2 V, depending on the layer, so only the mean of many is a prediction. A state's shares are as the DFT code divides it among the atoms, and another division would give other shares.", "zero_of_the_shifts": "The blank only adds HfO₂ to HfO₂, which should shift nothing, yet its vacuum step lies 0.41 ± 0.05 V from that of the stack with no layer, for an unknown cause. So the zero of these shifts is unsure by about that much, and those from the blank were mostly more negative than the measured ones.", "threshold_shift_of_all_cells_V": {"mean": -1.134, "standard_error": 0.082, "cells": 111, "mean_from_the_stack_with_no_layer": -0.73}, "r2SCAN": {"vacuum_step_hafnia_less_silica_eV": -2.12, "slab_gap_eV": 0.891, "highest_filled_state_shares": {"Si": 0.03, "O": 0.55, "Hf": 0.0, "Ag": 0.42}, "lowest_empty_state_shares": {"Si": 0.02, "O": 0.34, "Hf": 0.02, "Ag": 0.62}, "threshold_shift_V": 0.457, "largest_force_left_eV_per_angstrom": 1.359, "dopants": {"Ag": {"effective_coordination_number": 2.68, "oxygen_bond_angstrom": 2.284, "share_of_its_oxygens_on_Si": 0.78, "share_of_its_oxygens_on_Hf": 0.65}}, "Si_O_Si_bridges": 38, "oxygens_on_one_Si": 21, "O_O_bonds": 0}, "structure_from_the_learned_potentials": {"cell_angstrom": [10.5, 10.5, 29.0], "elements": "Si O O Si O O O O O O O O O O Si O O O O Si O Si O Si O O O Si O O Si O Si Si O O O O O Si O O Si Si Si Si Si O O O O O O Si Si O O O Si Si Si Si O O O O O O Si Si O O O O O Hf O O Hf Hf O O O Hf Hf O Hf O Hf O O Hf O O O O O O O O O O Hf Hf O Hf O Hf Hf Hf O O Hf O O O O O O O O Hf O O O O O O Hf O O Hf O Hf Hf O Hf O Hf Hf Hf O O O O O Ag Ag Ag Ag O Ag O Ag Ag O Ag Ag Ag O Ag Ag", "tags": "011000001100101101111111010100100110011011101011111001101100001100000110122221121212221222111222221221211121111121112211121121211222111122212122111111111111111111", "positions_angstrom": [[5.218, 5.362, 7.795], [2.005, 5.941, 10.416], [8.426, 3.666, 9.179], [4.324, 3.213, 5.906], [1.137, 1.319, 5.722], [6.629, 0.207, 5.924], [0.399, 10.289, 7.876], [4.559, 6.758, 7.236], [4.064, 5.138, 11.666], [0.091, 9.61, 16.417], [2.836, 3.386, 5.264], [2.194, 7.564, 6.452], [0.886, 8.159, 9.685], [7.838, 1.337, 8.042], [1.914, 2.583, 9.13], [10.0, 5.789, 9.826], [4.456, 1.588, 6.035], [9.182, 9.356, 9.662], [5.09, 7.602, 11.083], [2.385, 3.248, 15.632], [5.361, 5.551, 9.387], [3.835, 10.336, 9.035], [2.662, 1.031, 9.132], [2.025, 5.888, 16.799], [0.028, 6.51, 5.304], [2.118, 4.899, 15.515], [10.154, 7.907, 7.457], [0.615, 6.779, 10.542], [5.563, 3.87, 5.03], [4.366, 4.037, 7.329], [9.254, 0.008, 16.211], [4.326, 9.26, 6.084], [7.028, 4.199, 5.732], [9.784, 4.482, 8.883], [0.203, 7.189, 12.045], [3.38, 8.829, 8.448], [7.637, 2.713, 5.94], [4.286, 10.046, 10.594], [3.267, 6.878, 16.944], [1.472, 2.885, 6.001], [1.518, 4.065, 12.271], [6.817, 9.562, 10.385], [5.534, 9.153, 11.256], [0.607, 7.782, 6.134], [2.572, 4.627, 11.188], [0.201, 0.11, 6.255], [8.285, 10.161, 10.742], [6.652, 5.626, 11.757], [8.545, 9.909, 12.334], [0.656, 6.752, 16.894], [5.752, 9.596, 12.799], [1.792, 2.91, 7.592], [9.182, 0.542, 5.943], [5.284, 5.984, 10.962], [7.693, 2.216, 9.415], [9.522, 5.233, 7.353], [6.245, 2.501, 10.003], [2.876, 3.392, 10.135], [10.381, 8.952, 8.689], [7.81, 1.194, 6.44], [5.103, 0.162, 6.476], [3.623, 8.076, 7.023], [0.4, 3.306, 9.409], [8.506, 1.25, 10.488], [5.194, 0.178, 8.084], [0.514, 9.245, 5.42], [6.644, 5.122, 7.027], [0.252, 3.848, 5.528], [9.777, 5.136, 5.766], [5.029, 10.015, 16.325], [2.793, 2.579, 14.238], [8.309, 4.967, 5.044], [7.164, 1.564, 19.371], [5.481, 8.395, 22.145], [5.482, 5.676, 21.961], [1.984, 6.93, 23.542], [1.983, 5.676, 21.961], [6.902, 1.899, 13.377], [9.158, 5.546, 19.688], [5.479, 1.675, 23.534], [4.078, 1.726, 19.77], [3.729, 0.382, 23.899], [5.904, 7.334, 18.612], [7.23, 9.512, 22.431], [0.231, 4.267, 22.448], [1.978, 3.15, 22.152], [3.964, 8.315, 18.094], [7.227, 2.822, 23.968], [8.978, 1.675, 23.537], [8.98, 3.153, 22.156], [8.758, 9.324, 18.238], [3.553, 3.237, 18.631], [5.262, 4.329, 18.389], [7.23, 8.076, 23.965], [1.974, 0.426, 21.948], [8.985, 5.681, 21.967], [8.977, 0.428, 21.948], [1.983, 8.397, 22.144], [9.127, 0.829, 14.776], [0.228, 2.821, 23.97], [5.479, 0.424, 21.947], [5.487, 8.437, 16.331], [3.73, 4.265, 22.441], [2.071, 0.193, 19.773], [0.332, 4.504, 20.344], [5.391, 5.745, 19.753], [3.732, 8.078, 23.963], [1.925, 5.867, 19.958], [7.34, 7.961, 17.17], [10.499, 2.609, 18.105], [8.748, 6.872, 18.256], [3.61, 4.502, 20.344], [5.481, 6.928, 23.544], [3.434, 9.881, 16.423], [3.597, 6.97, 19.66], [9.989, 1.887, 19.826], [7.227, 0.38, 23.904], [3.734, 5.633, 23.916], [1.995, 9.074, 18.487], [7.175, 9.69, 20.4], [3.58, 2.962, 16.675], [3.732, 9.513, 22.427], [7.269, 4.974, 20.264], [2.045, 4.84, 18.141], [7.232, 5.633, 23.921], [7.663, 6.698, 15.681], [8.982, 8.399, 22.153], [0.213, 9.809, 20.158], [8.778, 0.34, 19.675], [5.481, 3.149, 22.149], [0.239, 5.634, 23.924], [1.977, 1.675, 23.535], [9.339, 4.24, 18.103], [5.606, 0.436, 19.828], [7.306, 0.049, 13.932], [9.224, 1.184, 17.392], [0.232, 9.515, 22.429], [0.226, 0.38, 23.904], [8.984, 6.932, 23.549], [0.059, 8.328, 18.172], [7.23, 4.267, 22.446], [3.806, 9.675, 20.248], [3.728, 2.822, 23.965], [0.236, 8.078, 23.963], [7.938, 9.55, 15.836], [0.935, 2.701, 16.189], [9.924, 2.903, 14.491], [0.431, 9.452, 12.681], [7.21, 3.335, 17.968], [4.799, 2.2, 13.826], [5.755, 0.47, 15.294], [9.326, 5.324, 15.983], [1.842, 1.885, 18.671], [0.033, 5.356, 13.306], [1.384, 1.741, 12.718], [0.309, 7.013, 19.759], [1.787, 10.268, 14.974], [7.344, 3.708, 14.647], [3.132, 10.141, 12.668], [5.349, 10.196, 17.972], [7.241, 6.249, 13.692], [6.706, 3.477, 11.896]]}, "structure_after_r2SCAN": {"cell_angstrom": [10.5, 10.5, 29.0], "elements": "Si O O Si O O O O O O O O O O Si O O O O Si O Si O Si O O O Si O O Si O Si Si O O O O O Si O O Si Si Si Si Si O O O O O O Si Si O O O Si Si Si Si O O O O O O Si Si O O O O O Hf O O Hf Hf O O O Hf Hf O Hf O Hf O O Hf O O O O O O O O O O Hf Hf O Hf O Hf Hf Hf O O Hf O O O O O O O O Hf O O O O O O Hf O O Hf O Hf Hf O Hf O Hf Hf Hf O O O O O Ag Ag Ag Ag O Ag O Ag Ag O Ag Ag Ag O Ag Ag", "tags": "011000001100101101111111010100100110011011101011111001101100001100000110122221121212221222111222221221211121111121112211121121211222111122212122111111111111111111", "positions_angstrom": [[5.218, 5.362, 7.795], [2.117, 6.012, 10.262], [8.43, 3.642, 9.223], [4.324, 3.213, 5.906], [1.137, 1.319, 5.722], [6.629, 0.207, 5.924], [0.399, 10.289, 7.876], [4.559, 6.758, 7.236], [4.098, 5.162, 11.658], [0.338, 8.608, 15.944], [2.836, 3.386, 5.264], [2.194, 7.564, 6.452], [0.868, 8.227, 9.742], [7.838, 1.337, 8.042], [1.963, 2.588, 9.114], [10.075, 5.757, 9.809], [4.456, 1.588, 6.035], [9.039, 9.262, 9.476], [5.134, 7.586, 11.077], [2.221, 2.402, 14.785], [5.349, 5.531, 9.372], [3.835, 10.333, 9.006], [2.654, 1.027, 9.163], [2.191, 4.95, 16.074], [0.028, 6.51, 5.304], [2.23, 4.056, 14.735], [10.154, 7.907, 7.457], [0.697, 6.766, 10.485], [5.563, 3.87, 5.03], [4.366, 4.037, 7.329], [9.508, -0.93, 15.918], [4.326, 9.26, 6.084], [7.028, 4.199, 5.732], [9.766, 4.467, 8.87], [0.298, 7.041, 12.017], [3.38, 8.829, 8.448], [7.637, 2.713, 5.94], [4.182, 10.011, 10.596], [3.423, 5.94, 16.314], [1.472, 2.885, 6.001], [1.527, 4.221, 12.138], [6.688, 9.625, 10.224], [5.488, 9.157, 11.188], [0.607, 7.782, 6.134], [2.626, 4.7, 11.098], [0.201, 0.11, 6.255], [8.203, 10.092, 10.563], [6.722, 5.49, 11.585], [8.466, 9.685, 12.094], [0.814, 5.761, 16.296], [5.79, 9.636, 12.695], [1.792, 2.91, 7.592], [9.182, 0.542, 5.943], [5.331, 5.968, 10.93], [7.681, 2.186, 9.424], [9.522, 5.233, 7.353], [6.225, 2.338, 10.0], [2.932, 3.449, 10.058], [10.381, 8.952, 8.689], [7.81, 1.194, 6.44], [5.103, 0.162, 6.476], [3.623, 8.076, 7.023], [0.404, 3.234, 9.44], [8.573, 1.189, 10.449], [5.194, 0.178, 8.084], [0.514, 9.245, 5.42], [6.644, 5.122, 7.027], [0.252, 3.848, 5.528], [9.777, 5.136, 5.766], [5.308, 9.137, 15.843], [2.265, 1.616, 13.356], [8.309, 4.967, 5.044], [7.534, 0.603, 18.986], [5.69, 7.197, 21.379], [5.691, 4.478, 21.195], [2.193, 5.732, 22.777], [2.192, 4.478, 21.195], [7.456, 1.696, 13.672], [9.305, 4.513, 19.0], [5.688, 0.477, 22.768], [4.74, 0.837, 18.595], [3.938, -0.816, 23.133], [5.981, 6.289, 17.907], [7.439, 8.314, 21.665], [0.44, 3.069, 21.682], [2.187, 1.952, 21.386], [4.09, 7.355, 17.552], [7.436, 1.624, 23.202], [9.186, 0.477, 22.771], [9.189, 1.955, 21.39], [9.002, 8.521, 17.474], [3.886, 2.226, 17.589], [5.508, 3.441, 17.361], [7.439, 6.878, 23.199], [2.183, -0.772, 21.182], [9.194, 4.483, 21.201], [9.186, -0.77, 21.182], [2.192, 7.199, 21.378], [9.651, -0.118, 14.437], [0.437, 1.623, 23.204], [5.688, -0.774, 21.181], [5.717, 7.62, 15.413], [3.939, 3.067, 21.675], [2.065, -0.83, 19.02], [0.542, 3.226, 19.483], [5.584, 4.635, 18.977], [3.941, 6.88, 23.198], [2.185, 4.721, 19.203], [7.392, 7.263, 16.737], [10.91, 1.82, 17.75], [8.843, 6.071, 17.856], [3.87, 3.326, 19.48], [5.69, 5.73, 22.778], [3.749, 9.09, 16.235], [3.775, 5.896, 19.061], [10.785, 0.502, 19.276], [7.436, -0.818, 23.138], [3.943, 4.435, 23.15], [2.122, 7.961, 17.89], [7.498, 8.55, 19.629], [3.589, 2.001, 15.591], [3.94, 8.315, 21.661], [7.419, 3.868, 19.495], [2.241, 3.786, 17.34], [7.44, 4.435, 23.155], [7.938, 6.022, 15.343], [9.19, 7.201, 21.387], [0.324, 8.514, 19.474], [9.085, -0.646, 19.058], [5.69, 1.951, 21.383], [0.448, 4.436, 23.158], [2.186, 0.477, 22.77], [9.408, 3.206, 17.493], [5.924, -0.596, 19.165], [7.478, -0.29, 13.791], [9.561, 0.352, 17.019], [0.441, 8.317, 21.663], [0.435, -0.818, 23.138], [9.192, 5.734, 22.783], [0.195, 7.257, 17.617], [7.439, 3.069, 21.68], [3.993, 8.749, 19.435], [3.937, 1.624, 23.199], [0.444, 6.88, 23.197], [8.044, 8.934, 15.375], [0.878, 2.012, 15.661], [9.558, 2.182, 14.271], [0.096, 8.837, 13.022], [7.346, 2.021, 17.178], [4.806, 1.411, 13.58], [5.871, -0.051, 15.174], [9.416, 4.472, 15.581], [2.244, 0.86, 17.828], [-0.387, 5.014, 12.932], [0.378, 2.23, 11.721], [0.552, 5.8, 19.095], [2.043, 9.848, 15.042], [6.815, 3.488, 14.851], [2.461, 10.508, 12.08], [5.973, 8.888, 17.401], [7.366, 5.819, 13.45], [6.302, 3.226, 11.953]]}, "run_times": ["melt and quench of 2 cells with the learned potential PET-MAD, 64 runs (162 atoms): 2,714 to 6,648 s each on 4 vCPUs (AMD EPYC, Intel Xeon).", "r²SCAN relaxation, 126 runs (162 atoms): 126 to 1,139 s each on 16 vCPUs (AMD EPYC, Intel Xeon).", "HSE06 single point, 3 runs (162 atoms): 479 to 527 s each on 16 vCPUs (AMD EPYC)."]}